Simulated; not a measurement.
{"formula": "La3Pt2Zn4", "space_group": "C2/m", "property": "plasma frequency and Fermi velocity", "method": {"name": "r²SCAN", "program": "The DFT code and BoltzTraP2 26.3.1", "known_error": "In our tests on 28 metals, its plasma frequencies missed the measured ones by 13% in the median and were mostly too high, most of all in the magnets Fe and FeSn, at 1.7 and 2.6 times the measured."}, "notes": ["BoltzTraP2 interpolated the bands from 2023 irreducible k-points. The sums over the Fermi surface are at 300 K, without spin–orbit coupling. The plasma frequency is Drude's, unscreened. All electrons are taken to have one mean free path λ, which isn't calculated. Correlations that make electrons heavier are left out."], "values": {"plasma_frequency_eV": 3.88, "rms_fermi_velocity_1e5_m_per_s": 4.53, "resistivity_times_mean_free_path_1e-16_ohm_m2": 16.4, "lowest_plasma_frequency_eV": 3.43, "highest_plasma_frequency_eV": 4.25, "resistivity_times_mean_free_path_along_best_axis_1e-16_ohm_m2": 14.7, "resistivity_times_mean_free_path_along_worst_axis_1e-16_ohm_m2": 18.7}, "structure": {"cell": {"a": 11.195, "b": 4.43, "c": 8.65, "beta": 109.74}, "sites": [["La", "2a", 0, 0, 0], ["La", "4i", 0.3227, 0, 0.3449], ["Pt", "4i", 0.3925, 0, 0.7271], ["Zn", "4i", 0.0409, 0, 0.3786], ["Zn", "4i", 0.2763, 0, 0.945]], "relaxed_in": "r²SCAN", "starting_structure": "a calculated one from the Alexandria database"}, "ground_state": {"method": "r²SCAN", "program": "dft", "energy_above_hull_meV_per_atom": 18, "magnetic_order": "none"}, "notes_on_the_results": {"notes": ["The plasma frequency is 4.25 eV along b, 3.93 at 14° from [10−1] and 3.43 at 2° from [101], with a root mean square of 3.88. On their own k-mesh, these sums have 0.63 states per eV and atom at the Fermi level.", "The resistivity times λ is 14.7 × 10⁻¹⁶ Ω m² along b, 16.3 at 8° from [10−1] and 18.7 at 7° from [101], with a harmonic mean of 16.4."]}, "run_times": {"this_property": ["r²SCAN single point with band energies, 8 runs (9 atoms, 240 k-points): from 13 s (bands at 128 k-points) to 32 s (bands at 1,011 k-points) on 16 vCPUs (AMD EPYC), summing to 3.1 min.", "BoltzTraP2, band interpolation and Boltzmann transport, 4 runs (9 atoms, 7 bands): from 4 s (128 irreducible k-points) to 17 s (2,023 irreducible k-points) on 4 vCPUs (AMD EPYC), summing to 32 s.", "Together these used 51 vCPU-minutes."]}}